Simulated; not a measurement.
{"formula": "PuOBr", "space_group": "P4/nmm", "property": "magnetic ground state among collinear orders", "method": {"name": "r²SCAN", "program": "dft", "known_error": "On compounds of Ce, Yb and the actinides in our tests, it told rightly whether a magnet has a net moment or is an antiferromagnet in 29 of 41, and gave moments to 30 of 43 that have no magnetic order."}, "notes": ["The moments are spins alone, and a site's is that within a sphere whose radius is about 0.4 of its atom's shortest bond.", "The values leave out spin–orbit coupling.", "A partly filled 5f shell has several states in r²SCAN, and a calculation can end in one that is up to 0.1 eV per atom above the lowest, with another gap and another ranking of the magnetic orders.", "The moments on plutonium are the spins alone, without the orbital moment, which opposes the spin and is usually as large or larger. The real moments on plutonium, and their order, may be quite different, or they may vanish. With five 5f electrons plutonium's real moment is about 1 μB at most, and with six it is zero, so a larger spin here doesn't mean a larger real moment.", "r²SCAN puts the filled 5f levels of plutonium too high and the empty ones too low, so the real gap may be much wider than r²SCAN's, as it was by 1.5 to 2 eV in our tests of three dioxides."], "caution": "Some of these results are doubtful; see the notes after them.", "values": {"magnetic_order": "antiferromagnetic", "kind_of_order_is_decided_in_this_method": null, "net_moment_μB_per_formula_unit": 0.0, "site_moments_μB": {"Pu": [4.32, -4.32]}, "with_spin_orbit": null, "without_it_on_the_same_k_points": null, "list_of_orders_from_another_structure_or_filling": [{"order": "spins opposed in half of the Pu–Pu pairs at 3.73 Å, half at 3.96 Å and half at 6.37 Å", "energy_meV_per_magnetic_atom": -60}, {"order": "parallel spins", "energy_meV_per_magnetic_atom": 0}, {"order": "spins opposed in none of the Pu–Pu pairs at 3.73 Å, none at 3.96 Å and all at 6.37 Å", "energy_meV_per_magnetic_atom": 1.0}, {"order": "spins opposed in half of the Pu–Pu pairs at 3.73 Å, all at 3.96 Å and half at 6.37 Å", "energy_meV_per_magnetic_atom": 70}, {"order": "spins opposed in all of the Pu–Pu pairs at 3.73 Å, none at 3.96 Å and none at 6.37 Å", "energy_meV_per_magnetic_atom": 81}, {"order": "the ground state's order (spins opposed in all of the Pu–Pu pairs at 3.73 Å, none at 3.96 Å and all at 6.37 Å)", "energy_meV_per_magnetic_atom": 81}]}, "structure": {"origin_choice": 2, "cell": {"a": 3.96, "c": 8.407}, "sites": [["Pu", "2c", 0.25, 0.25, 0.1465], ["O", "2a", 0.75, 0.25, 0], ["Br", "2c", 0.25, 0.25, 0.6636]], "relaxed_in": "r²SCAN", "starting_structure": "a measured one from the Crystallography Open Database"}, "ground_state": {"method": "r²SCAN", "program": "dft", "energy_above_hull_meV_per_atom": 0}, "notes_on_the_results": {"notes": ["By their coarse meshes of k-points, the list's energies can be several meV off.", "In r²SCAN+rVV10 the crystal comes out ferromagnetic instead.", "Its volume ends 8% larger and its cell's c ends 11% longer than in the measured structure from which it began, which is beyond the usual error.", "Spins are opposed in all of the Pu–Pu pairs at 3.73 Å and in none at 3.96 Å. The spins form alternating (001) layers, 2.5 to 5.9 Å apart.", "This is the lowest state found from seven collinear starts. The list's distances and energies, per Pu, are from rougher runs with fewer k-points, on the structure to which parallel spins first relaxed. With the two compared states relaxed and with the full k-points, this state lies 4.1 meV per Pu below parallel spins. The order that is lowest in the list ends 6.4 meV per Pu above this one. In the list, the states at 0 and +1.0 are metals.", "The runs that ranked the magnetic orders may have filled the f orbitals differently. Another order may be as low or lower, so the one that is given isn't established.", "Parallel spins gain 66 meV per Pu over the state to which they first led, and 10.4 over their best final run, when they are relaxed from this order's own structure. The comparison of the orders is with that state, on a finer k-mesh than the other final runs', on whose own mesh it lies 4.1 meV per Pu above this one. Much of that gain may come from another filling of the f orbitals.", "A distortion to a lower symmetry strains the crystal by up to 0.6% and shifts atoms by up to 0.06 Å, which is averaged out in the structure that is given. Before that averaging, Pu has 4 O (1 at 2.29, 2 at 2.33 and 1 at 2.37 Å).", "The list is from before parallel spins gained 66 meV per Pu, so its differences hold much of that gain, and aren't couplings of the spins."]}}